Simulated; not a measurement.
{"formula": "W6Mo", "space_group": "R-3", "property": "relaxed structure and formation energy", "method": {"name": "r²SCAN", "program": "dft", "known_error": "On alloys and other crystals with few anions or none in our tests, it missed measured formation enthalpies by 0.05 eV per atom and volumes by 1.5% on average. Its competing phases and elements may have used one too. Put on one zero, their energies agreed within 0.13 meV per atom in nine of ten, but about one magnetic run in fifty ended in another state."}, "notes": ["A learned potential took the relaxation's first steps, and DFT finished it. No distortion of lower symmetry was looked for, except any that an order of spins or orbitals brings, so the crystal may be unstable against one.", "The values with spin–orbit coupling rest on a further run, with no atom moved. All the others leave it out.", "The hull is built from a list of measured and predicted phases of these elements, in the same method. Most of those were relaxed by a learned potential and then loosely by DFT, which in a few left the potential's cell as it was.", "In our tests the cohesive energies of 22 transition metals missed by 0.4 eV per atom on average, and a compound carries its elements' errors in proportion.", "The states at the Fermi level are averaged over about 0.1 eV.", "The formation energy is relative to bcc W and bcc Mo.", "Our list of phases has no other structure of this formula, so none was compared."], "values": {"formation_energy_eV_per_atom": 0.001, "energy_above_hull_meV_per_atom": 4, "cohesive_energy_eV_per_atom": 7.63, "band_gap_eV": 0.0, "states_at_fermi_level_per_eV_per_atom": 0.4, "unenhanced_sommerfeld_coefficient_mJ_per_K2_per_mol_of_atoms": 0.94, "density_g_per_cm3": 17.92, "volume_Å3_per_atom": 15.87, "magnetic_order": "none", "formation_energy_with_spin_orbit_eV_per_atom": 0.006, "band_gap_with_spin_orbit_eV": 0.0, "states_at_fermi_level_with_spin_orbit_per_eV_per_atom": 0.38, "dimensions_of_bonding": 3, "is_polar": false, "nearest_neighbours_Å": {"W–Mo": 2.74, "W–W": 2.74}, "neighbours": {"W": "12 W (7 at 2.74, 2 at 3.16 and 3 at 3.17 Å) and 2 Mo at 2.74 and 3.17 Å", "Mo": "12 W (6 at 2.74 and 6 at 3.17 Å) and 2 Mo at 2.74 Å"}, "lowest_mixture_of_other_formulas": [{"formula": "W7Mo", "space_group": "R-3m", "share_of_atoms": 0.952, "formation_energy_eV_per_atom": -0.003, "structure_is_from": "Alexandria"}, {"formula": "WMo", "space_group": "Pm-3m", "share_of_atoms": 0.048, "formation_energy_eV_per_atom": -0.008, "structure_is_from": "OQMD"}], "energy_above_that_mixture_meV_per_atom": 4}, "structure": {"cell": {"a": 11.846, "c": 2.743}, "sites": [["W", "18f", 0.0476, 0.2381, 0.6677], ["Mo", "3a", 0, 0, 0]], "relaxed_in": "r²SCAN", "before_relaxation": {"source": "a calculated one from the Alexandria database", "space_group": "R-3", "cell": {"a": 11.916, "c": 2.752}, "sites": [["W", "18f", 0.0476, 0.2381, 0.6675], ["Mo", "3a", 0, 0, 0]]}}, "notes_on_the_results": {"notes": ["The relaxed crystal is itself among the listed phases, one from Alexandria.", "No lower state came from starting with parallel spins."]}, "run_times": {"relaxation_and_ground_state": ["The learned potential PET-MAD, first guess at the structure, which DFT may not use (7 atoms): 9 s on 4 vCPUs (Intel Xeon).", "r²SCAN single point, 5 runs (7 atoms): from 6 s (270 k-points, light settings) to 15 s (1,000 k-points) on 4 vCPUs (AMD EPYC), summing to 47 s.", "r²SCAN relaxation, 2 runs (7 atoms, 4 steps): 6 s (350 k-points) and 8 s (1,000 k-points) on 16 vCPUs (AMD EPYC).", "r²SCAN single point with band energies (7 atoms, 500 k-points, bands at 382 k-points): 8 s on 16 vCPUs (AMD EPYC).", "r²SCAN single point with density of states (7 atoms, 189 k-points, 1,512-point k-mesh for the density of states): 8 s on 16 vCPUs (AMD EPYC).", "r²SCAN+SOC single point with density of states (7 atoms, 189 k-points, 1,512-point k-mesh for the density of states): 21 s on 16 vCPUs (AMD EPYC).", "Together these used 17 vCPU-minutes."]}}